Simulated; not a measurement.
{"formula": "C5H11NO2S", "space_group": "C2/c", "property": "orbital make-up of the electronic states", "method": {"name": "r²SCAN+rVV10, with Löwdin's projections of the states", "program": "our DFT code", "known_error": "In our tests on 61 crystals, our DFT code and VASP agreed within 0.05 eV on a centre and 1 point on a share nine times in ten, but another choice of orbitals often changes a share by 10 to 60% of itself, and typically moves a centre by 0.1 eV, or by 0.3 for an early metal's d and 0.7 for a metal's p."}, "notes": ["Our DFT code projects the states on free atoms' orbitals, made orthogonal by Löwdin's method, and our own script averages over energy, so counts and shares are approximate.", "A shell's centre is the mean energy of the middle 80% of its filled states, over all its element's atoms, and its marks are the means around their 10% and 90% points. Its count includes its share of the bonds, so a formally empty shell has one too.", "Energies are from the valence-band top, and states are counted down to −12 eV. A shell may have gaps between its marks, so its centre is a mean and needn't be a level. Weight in a distant band can pull a mark far out, and the centre too.", "The shares of the highest filled and the lowest empty state are means over any states that are degenerate with them. Those within 0.3 eV can differ, since a flatter band nearby can outweigh that state.", "The rest of the states lies in shells that aren't named, such as most elements' outer s, or in no orbital, as between the atoms.", "The remaining notes are on the crystal's structure and ground state.", "In a crystal of molecules, the gap in r²SCAN+rVV10 was typically 35 to 45% narrower than by G₀W₀ in our tests."], "caution": "Some of these results are doubtful; see the notes after them.", "values": {"filled_shells": {"C 2p": {"electrons_per_atom": 2.8, "centre_eV": -5.7, "lower_mark_eV": -9.3, "upper_mark_eV": -3.3}, "H 1s": {"electrons_per_atom": 0.6, "centre_eV": -6.29, "lower_mark_eV": -10.3, "upper_mark_eV": -3.2}, "O 2p": {"electrons_per_atom": 4.7, "centre_eV": -3.64, "lower_mark_eV": -7.7, "upper_mark_eV": -1.4}, "N 2p": {"electrons_per_atom": 3.9, "centre_eV": -7.78, "lower_mark_eV": -9.7, "upper_mark_eV": -4.2}, "S 3p": {"electrons_per_atom": 4.0, "centre_eV": -2.28, "lower_mark_eV": -6.0, "upper_mark_eV": -0.2}}, "shares_within_0.3_eV_of_the_valence_band_top_percent": {"S 3p": 85, "H 1s": 9, "C 2p": 4, "the rest": 1}, "shares_within_0.3_eV_of_the_conduction_band_bottom_percent": {"C 2p": 36, "O 2p": 17, "S 3p": 14, "H 1s": 9, "N 2p": 1, "the rest": 23}, "shares_of_the_highest_filled_state_percent": {"S 3p": 85, "H 1s": 9, "C 2p": 4, "the rest": 1}, "shares_of_the_lowest_empty_state_percent": {"S 3p": 30, "C 2p": 16, "H 1s": 16, "the rest": 37}}, "structure": {"cell": {"a": 30.525, "b": 4.664, "c": 9.729, "beta": 92.97}, "sites": [["C", "8f", 0.0422, 0.1584, 0.1075], ["C", "8f", 0.1087, 0.1829, 0.928], ["C", "8f", 0.1292, 0.3201, 0.8047], ["C", "8f", 0.1738, 0.1928, 0.7739], ["C", "8f", 0.1943, 0.374, 0.6632], ["H", "8f", 0.0092, 0.2249, 0.1313], ["H", "8f", 0.0423, 0.073, 0.591], ["H", "8f", 0.0649, 0.2156, 0.1935], ["H", "8f", 0.1044, 0.0486, 0.4146], ["H", "8f", 0.1075, 0.2969, 0.7122], ["H", "8f", 0.1294, 0.2176, 0.0219], ["H", "8f", 0.1335, 0.4503, 0.3246], ["H", "8f", 0.171, 0.0291, 0.2394], ["H", "8f", 0.1962, 0.0316, 0.965], ["H", "8f", 0.2017, 0.3942, 0.9485], ["H", "8f", 0.236, 0.164, 0.8693], ["O", "8f", 0.1866, 0.3017, 0.5394], ["O", "8f", 0.2157, 0.4102, 0.2036], ["N", "8f", 0.2039, 0.1965, 0.8987], ["S", "8f", 0.0557, 0.3439, 0.9526]], "relaxed_in": "r²SCAN+rVV10", "starting_structure": "a measured one from the Crystallography Open Database"}, "ground_state": {"method": "r²SCAN+rVV10", "program": "our DFT code", "energy_above_hull_meV_per_atom": 96, "magnetic_order": "none"}, "notes_on_the_results": {"notes": ["What a shell has below the lowest energy that is counted, as in the 2s bands of N, O and F, is left out, so its count can be short. That limit may run through a band here, so the marks and centres of H 1s may depend on it."]}, "run_times": {"this_property": ["Our DFT code, r²SCAN+rVV10 single point with density of states (80 atoms, 108 k-points, 864-point k-mesh for the density of states): 12 min on 16 vCPUs (Intel Xeon)."]}}